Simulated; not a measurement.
{"formula": "Ag2TeSeS2", "space_group": "Cc", "property": "band gap", "method": {"name": "HSE06, without phonons or spin–orbit coupling, but for the values that name the coupling", "program": "dft", "known_error": "In our tests on 80 compounds of Cu or Ag, HSE06 missed the measured gap by 0.35 eV on average, and was usually too narrow."}, "notes": ["The change that spin–orbit coupling makes to the gap is from HSE06 made self-consistent with it.", "Coordinates of k are in the reciprocal axes of the conventional cell."], "structure": {"cell": {"a": 6.914, "b": 11.698, "c": 7.615, "beta": 113.77}, "sites": [["Ag", "4a", 0, 0.0663, 0], ["Ag", "4a", 0.0066, 0.2803, 0.4953], ["Te", "4a", 0.0223, 0.4003, 0.9991], ["Se", "4a", 0.2694, 0.116, 0.6681], ["S", "4a", 0.2272, 0.2358, 0.1386], ["S", "4a", 0.2601, 0.4576, 0.698]], "relaxed_in": "r²SCAN+rVV10", "starting_structure": "a calculated one from the Open Quantum Materials Database"}, "values": {"band_gap_eV": 1.89, "gap_type": "direct", "valence_top_at": "Γ", "conduction_bottom_at": "Γ", "least_direct_gap_eV": 1.89, "band_gap_with_spin_orbit_eV": 1.8, "gap_type_with_spin_orbit": "indirect", "least_direct_gap_with_spin_orbit_eV": 1.86}, "ground_state": {"method": "r²SCAN+rVV10", "program": "dft", "energy_above_hull_meV_per_atom": 4, "band_gap_eV": 1.25, "band_gap_with_spin_orbit_eV": 1.21, "magnetic_order": "none"}, "notes_on_the_results": {"notes": ["The conduction bands are as low at the zone-boundary point k = (0, 1, 0), to within 0.01 eV."]}, "run_times": {"this_property": ["HSE06 single point with band energies, 2 runs (12 atoms): 20 s (20 k-points, bands at 1 k-point) and 44 s (63 k-points, bands at 5 k-points) on 16 vCPUs (AMD EPYC).", "HSE06+SOC single point with band energies (12 atoms, 20 k-points, bands at 1 k-point): 74 s on 32 vCPUs (AMD EPYC).", "Together these used 57 vCPU-minutes."]}}